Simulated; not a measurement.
{"formula": "TaVO5", "space_group": "Pnma", "property": "lattice thermal conductivity", "of": {"temperature_K": 300}, "method": {"name": "harmonic phonons by finite displacements in r²SCAN", "program": "Our DFT code for the forces and phonopy 4.13 for the interpolation, with our own scripts for the force constants and sums", "known_error": "In our tests of r²SCAN, 11 of 136 crystals with a measured structure had an imaginary mode, and in 7 crystals whose lowest mode was at 20i to 73i cm⁻¹, VASP's lay within 9 cm⁻¹ of it."}, "notes": ["Wavevectors q are in the reciprocal axes of the conventional cell.", "The values leave out spin–orbit coupling.", "The remaining notes are on the crystal's structure and ground state.", "In our tests on thirteen oxides of pentavalent V, the gap in r²SCAN was from 13% narrower than the measured one to 30% wider, and more often wider."], "structure": {"cell": {"a": 11.895, "b": 5.55, "c": 6.974}, "sites": [["Ta", "4c", 0.0586, 0.25, 0.1573], ["V", "4c", 0.3456, 0.25, 0.9702], ["O", "4a", 0, 0, 0], ["O", "4c", 0.2046, 0.25, 0.0275], ["O", "4c", 0.423, 0.25, 0.1771], ["O", "8d", 0.1237, -0.0005, 0.342]], "relaxed_in": "r²SCAN", "starting_structure": "a measured one from the Crystallography Open Database"}, "values": {"conductivity_W_per_m_K": null}, "ground_state": {"method": "r²SCAN", "program": "our DFT code", "energy_above_hull_meV_per_atom": 0, "magnetic_order": "none"}, "notes_on_the_results": {"notes": ["No conductivity was calculated, since the Boltzmann equation needs every phonon to be real.", "There are imaginary modes at 4 of the 8 wavevectors that were calculated. The lowest calculated mode is 21i cm⁻¹ at q = (1/2, 0, 1/2). It has 93% of its kinetic energy on O. O moves furthest. So the crystal would probably distort at 0 K, unless zero-point motion prevents it. Heat can make such a structure stable, which harmonic phonons can't show."]}, "run_times": {"this_property": ["Our DFT code, r²SCAN single point (28 atoms, 32 k-points): 23 s on 4 vCPUs (AMD EPYC).", "Our DFT code, r²SCAN single point, 112 runs: from 11 s (28 atoms, 32 k-points) to 30 s (56 atoms, 16 k-points) on 16 vCPUs, summing to 42 min.", "Our DFT code, r²SCAN DFPT permittivity and Born charges with their ground state (28 atoms, 36 k-points, further k-points of its own for the field's response): 25 s on 16 vCPUs (AMD EPYC).", "phonopy, phonon spectrum and thermal properties from given force constants (28 atoms): 7 s on 4 vCPUs (AMD EPYC).", "phonopy, phonon density of states from given force constants (28 atoms): 3 s on 4 vCPUs (AMD EPYC).", "Together these used 11 vCPU-hours."]}}